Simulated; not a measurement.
{"formula": "As2Se3", "space_group": "P-3m1", "property": "quasiparticle band gap", "method": {"name": "G₀W₀ from r²SCAN, without phonons or spin–orbit coupling, but for the values that name the coupling", "program": "dft", "known_error": "In our tests on 44 semiconductors without heavy atoms, none an oxide, G₀W₀ from r²SCAN missed the measured band gap by 0.15 eV on average, and was more often too wide."}, "notes": ["For the gap with spin–orbit coupling, each band edge is moved as the coupling moves it in r²SCAN.", "The DFT code gives the quasiparticle levels, and our own scripts extrapolate them in plane waves and k-points and interpolate them onto a denser mesh of k-points.", "Coordinates of k are in the reciprocal axes of the conventional cell."], "caution": "Some of these results are doubtful; see the notes after them.", "values": {"band_gap_eV": 0.81, "gap_type": "direct, or nearly so", "valence_top_at": "Γ", "conduction_bottom_at": "Γ", "least_direct_gap_eV": 0.81, "numerical_error_eV": 0.06, "quasiparticle_weight_at_valence_top": 0.76, "quasiparticle_weight_at_conduction_bottom": 0.77, "gap_between_the_same_states_in_r²SCAN_eV": 0.67, "gap_between_the_same_states_with_bare_exchange_eV": 4.3, "band_gap_with_spin_orbit_eV": 0.74, "least_direct_gap_with_spin_orbit_eV": 0.74}, "measured": ["Measured on As2Se3 (amorphous): optical gap 1.75 eV (approximate).", "Measured on As2Se3 (amorphous): optical gap 1.76 eV (300 K, liquid quenched).", "Measured on As2Se3 (phase not stated): smallest direct gap 2.0 eV (single crystal, 300 K, optical absorption).", "Measured on As2Se3 (phase not stated): smallest direct gap 2.2 eV (single crystal, optical absorption and photoconduction)."], "structure": {"cell": {"a": 3.764, "c": 9.514}, "sites": [["As", "2d", "1/3", "2/3", 0.1845], ["Se", "1a", 0, 0, 0], ["Se", "2d", "1/3", "2/3", 0.6623]], "relaxed_in": "r²SCAN+rVV10", "starting_structure": "a calculated one from the Alexandria database"}, "ground_state": {"method": "r²SCAN+rVV10", "program": "dft", "energy_above_hull_meV_per_atom": 39, "band_gap_eV": 0.66, "magnetic_order": "none"}, "notes_on_the_results": {"notes": ["G₀W₀ starts from r²SCAN without rVV10, whose gap on this structure is 0.67 eV.", "Other k-points, in another valley or along a flat band, lie so near an edge in energy that whether the gap is direct is too close to tell. Taken at face value, the valence band is about as high at a point near k = (0, 0.15, 0.38) as at Γ.", "On 144 k-points, with the screening and the empty bands cut off at 100 eV, G₀W₀'s gap is an unconverged 0.79 eV. Extrapolating the mesh, from 72 and 144 points, changes that by −0.03 eV. Extrapolating the basis, by runs with harder PAW files and cutoffs of up to 400 eV on a coarser mesh, and by a remainder that is fitted to higher cutoffs in small cells, changes it by +0.05 eV. The numerical error is about ±0.06 eV, mostly from the basis.", "The remaining notes are on the crystal's structure and ground state.", "The crystal lies 39 meV per atom above another structure of this formula, a measured one (COD 9011471) in space group P2_1/c."]}, "run_times": {"this_property": ["G₀W₀@r²SCAN quasiparticle energies with their ground state, 4 runs (5 atoms): from 7 s (4 k-points, 304 bands, 100 eV screening cutoff) to 27 s (72 k-points, 304 bands, 100 eV screening cutoff) on 4 vCPUs (Intel Xeon), summing to 68 s.", "G₀W₀@r²SCAN quasiparticle energies with their ground state, 2 runs (5 atoms): 15 s (144 k-points, 304 bands, 100 eV screening cutoff) and 15 s (4 k-points, 2,160 bands, 400 eV screening cutoff) on 16 vCPUs (Intel Xeon).", "r²SCAN+rVV10 single point with band energies (5 atoms, 243 k-points, bands at 25 k-points): 12 s on 4 vCPUs (Intel Xeon).", "r²SCAN single point, 2 runs (5 atoms): 4 s (400 k-points) and 6 s (72 k-points) on 4 vCPUs.", "r²SCAN single point with band energies, 4 runs (5 atoms, 243 k-points): from 4 s (bands at 15 k-points) to 7 s (bands at 139 k-points) on 4 vCPUs (AMD EPYC), summing to 21 s.", "r²SCAN+SOC single point with band energies (5 atoms, 144 k-points, with a search for the band edges over many further k-points): 5 s on 16 vCPUs (Intel Xeon).", "Together these used 17 vCPU-minutes."]}}